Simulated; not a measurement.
{"formula": "Ca2FeWO6", "space_group": "P-1", "property": "electric field gradients and quadrupole couplings", "method": {"name": "r²SCAN+U (U = 2.5 eV on Fe and 3 eV on W)", "program": "dft", "known_error": "In our tests on 74 crystals, none a known magnet or with a U, 83 quadrupole couplings lay typically 10% from the measured ones, but small ones can be far off, and in four salts with nearly degenerate d orbitals Fe's Mössbauer splittings were mostly 1.6 to 3 times too large."}, "notes": ["The gradients are for atoms at rest. Vzz is the tensor's principal value of largest size. A coupling is the size of eQVzz/h, for the isotope's tabulated quadrupole moment Q (Stone, IAEA, INDC(NDS)-0833, 2021). A site's number counts its element's sites in the structure's order.", "Spin–orbit coupling is left out, which can move the gradients at and beside W. In our tests it moved some heavy elements' by next to nothing, and Bi's in Bi₂Se₃ by over half.", "We haven't compared a gradient at W with measurement, so the known error doesn't cover it.", "The gradients are those of the magnetic state, whose order, uneven filling of the orbitals or slight distortion can give a site a gradient or an asymmetry that the structure's symmetry forbids. Where it makes a site's atoms differ, the largest is given. An NQR line leaves out the hyperfine field of that order, which would split it.", "The remaining notes are on the crystal's structure and ground state.", "In our tests on oxides, the gap in r²SCAN with a U missed measured ones by 0.5 eV on average, and was about as often too wide as too narrow.", "r²SCAN+U can choose the wrong magnetic order, or give one to a crystal that really has none."], "caution": "Some of these results are doubtful; see the notes after them.", "structure": {"cell": {"a": 5.491, "b": 5.453, "c": 5.533, "alpha": 119.15, "beta": 91.33, "gamma": 118.81}, "sites": [["Ca", "2i", 0.2521, 0.5001, 0.7314], ["Fe", "1a", 0, 0, 0], ["W", "1f", 0.5, 0, 0.5], ["O", "2i", 0.1971, 0.8873, 0.6701], ["O", "2i", 0.2727, 0.5373, 0.1648], ["O", "2i", 0.3178, 0.1176, 0.3125]], "relaxed_in": "r²SCAN+U (U = 2.5 eV on Fe and 3 eV on W)", "starting_structure": "a calculated one from the Alexandria database"}, "values": {"sites": {"Ca": {"Vzz_1e21_V_per_m2": -2.81, "asymmetry": 0.63, "isotope": "43Ca", "quadrupole_coupling_size_MHz": 2.78, "highest_NQR_line_MHz": 0.57}, "Fe": {"Vzz_1e21_V_per_m2": 15.6, "asymmetry": 0.37}, "W": {"Vzz_1e21_V_per_m2": 7.61, "asymmetry": 0.86}, "O1": {"Vzz_1e21_V_per_m2": 2.01, "asymmetry": 0.78, "Vzz_axis": "at 18° to its shortest bond (to W)", "isotope": "17O", "quadrupole_coupling_size_MHz": 1.24, "highest_NQR_line_MHz": 0.341}, "O2": {"Vzz_1e21_V_per_m2": 1.88, "asymmetry": 0.91, "Vzz_axis": "at 20° to its shortest bond (to W)", "isotope": "17O", "quadrupole_coupling_size_MHz": 1.17, "highest_NQR_line_MHz": 0.313}, "O3": {"Vzz_1e21_V_per_m2": 2.5, "asymmetry": 0.31, "Vzz_axis": "at 17° to its shortest bond (to W)", "isotope": "17O", "quadrupole_coupling_size_MHz": 1.55, "highest_NQR_line_MHz": 0.456}}}, "ground_state": {"method": "r²SCAN+U", "program": "dft", "energy_above_hull_meV_per_atom": 25, "magnetic_order": "antiferromagnetic"}, "notes_on_the_results": {"notes": ["By Löwdin's projections, O1's p orbital along the axis of Vzz holds 1.65 electrons, and the two across it 1.69 each on average; O2's p orbital along the axis of Vzz holds 1.65 electrons, and the two across it 1.69 each on average; O3's p orbital along the axis of Vzz holds 1.65 electrons, and the two across it 1.70 each on average. These counts move charge from anions to cations, so they compare only between sites with like neighbours, and to about 0.03 electron. In our tests an imbalance of under 0.2 electron followed the gradient poorly.", "Where the asymmetry is near 1, Vzz's sign and axis say little.", "The remaining notes are on the crystal's structure and ground state.", "The crystal lies 25 meV per atom above another structure of this formula, one from the Materials Project in space group P2_1/c.", "The lowest calculated mixture of competing phases rests on the fitted energy of Fe, with which that metal's compounds are usually off by 0.1 eV for each of its atoms, and seldom by over 0.3. Alloys and other metal-rich compounds of Fe are left out in r²SCAN+U, and one of them might lower the mixture.", "The electrons with a U may settle in several states, and this is the lowest that a search found in this cell."]}, "run_times": {"this_property": ["r²SCAN+U single point with electric field gradients (20 atoms, 196 k-points, spin-polarised): 52 s on 16 vCPUs (AMD EPYC).", "r²SCAN+U single point (20 atoms, 196 k-points, spin-polarised): 2.1 min on 16 vCPUs (Intel Xeon).", "Together these used 47 vCPU-minutes."]}}